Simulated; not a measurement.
{"formula": "PbIn2I8", "space_group": "C2/m", "property": "electric field gradients and quadrupole couplings", "method": {"name": "r²SCAN+rVV10", "program": "dft", "known_error": "In our tests on 74 crystals, 83 quadrupole couplings of various elements lay typically 10% from the measured ones, and within 25% four times in five, though small ones can be far off."}, "notes": ["The gradients are for atoms at rest. Vzz is the tensor's principal value of largest size. A coupling is the size of eQVzz/h, for the isotope's tabulated quadrupole moment Q (Stone, IAEA, INDC(NDS)-0833, 2021). A site's number counts its element's sites in the structure's order.", "Spin–orbit coupling is left out, which can move the gradients at and beside Pb, In and I. In our tests it moved some heavy elements' by next to nothing, and Bi's in Bi₂Se₃ by over half.", "We haven't compared a gradient at Pb with measurement, so the known error doesn't cover it.", "The remaining notes are on the crystal's structure and ground state.", "Without spin–orbit coupling, the gap in r²SCAN+rVV10 of a halide of Tl or Pb is typically about 10% too narrow.", "With spin–orbit coupling a gap in r²SCAN+rVV10 is usually too narrow, so it needn't be nearer the real one than the gap without."], "caution": "Some of these results are doubtful; see the notes after them.", "values": {"sites": {"Pb": {"Vzz_1e21_V_per_m2": -4.84, "asymmetry": 0.8}, "In": {"Vzz_1e21_V_per_m2": -5.08, "asymmetry": 0.6, "isotope": "115In", "quadrupole_coupling_size_MHz": 94.8, "highest_NQR_line_MHz": 15.3}, "I1": {"Vzz_1e21_V_per_m2": 52.3, "asymmetry": 0.54, "Vzz_axis": "along c (towards a neighbouring In)", "isotope": "127I", "quadrupole_coupling_size_MHz": 870, "highest_NQR_line_MHz": 248}, "I2": {"Vzz_1e21_V_per_m2": 67.5, "asymmetry": 0.02, "Vzz_axis": "towards a neighbouring In", "isotope": "127I", "quadrupole_coupling_size_MHz": 1123, "highest_NQR_line_MHz": 337}, "I3": {"Vzz_1e21_V_per_m2": 46.0, "asymmetry": 0.81, "Vzz_axis": "towards a neighbouring In", "isotope": "127I", "quadrupole_coupling_size_MHz": 765, "highest_NQR_line_MHz": 209}}}, "structure": {"cell": {"a": 15.471, "b": 8.683, "c": 7.228, "beta": 93.08}, "sites": [["Pb", "2a", 0, 0, 0], ["In", "4i", 0.1791, 0, 0.616], ["I", "4i", 0.1842, 0, 0.2363], ["I", "4i", 0.3433, 0, 0.7577], ["I", "8j", 0.0853, 0.2498, 0.7353]], "relaxed_in": "r²SCAN+rVV10", "starting_structure": "a calculated one from the Open Quantum Materials Database"}, "ground_state": {"method": "r²SCAN+rVV10", "program": "dft", "energy_above_hull_meV_per_atom": 28, "magnetic_order": "none"}, "notes_on_the_results": {"notes": ["By Löwdin's projections, I1's p orbital along the axis of Vzz holds 1.50 electrons, and the two across it 1.85 each on average; I2's p orbital along the axis of Vzz holds 1.46 electrons, and the two across it 1.91 each on average; I3's p orbital along the axis of Vzz holds 1.54 electrons, and the two across it 1.83 each on average. These counts move charge from anions to cations, so they compare only between sites with like neighbours, and to about 0.03 electron. In our tests such counts followed large changes of a gradient, but not always those of about 10%.", "Where the asymmetry is near 1, Vzz's sign and axis say little.", "The remaining notes are on the crystal's structure and ground state.", "The crystal's relaxation moved far from the starting structure."]}, "run_times": {"this_property": ["r²SCAN+rVV10 single point with electric field gradients (11 atoms, 90 k-points): 21 s on 16 vCPUs (Intel Xeon).", "r²SCAN+rVV10 single point (11 atoms, 90 k-points): 31 s on 16 vCPUs (Intel Xeon).", "Together these used 14 vCPU-minutes."]}}